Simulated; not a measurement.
{"formula": "Nb3Sb2Te5", "space_group": "I-43m", "property": "point defect", "of": {"defect": "O on Te's site", "site": ["Te", "12d", 0.25, 0.5, 0]}, "method": {"name": "HSE06 supercell at one k-point, with the atoms held where r²SCAN left them after a search in PBEsol, and corrected for its size", "program": "VASP 6.6.1, with our DFT code for the band gap and the permittivities, and pydefect 0.10.1 for the correction", "known_error": "This sort of defect wasn't checked systematically, but donors' levels deeper than 0.1 eV were 0.3 eV from measured ones on average, and anion vacancies' 0.5 eV."}, "notes": ["An electron that might trap itself beside it wasn't sought. Only the nearest neighbours are listed, so longer bonds may be left out."], "caution": "Some of these results are doubtful; see the notes after them.", "values": {"host_band_gap_eV": 1.25, "stable_charges": [1, 0, -1, -2], "transition_levels": [{"charges": "+1/0", "above_valence_band_eV": 0.41, "below_conduction_band_eV": 0.84}, {"charges": "0/-1", "above_valence_band_eV": 0.77, "below_conduction_band_eV": 0.48}, {"charges": "-1/-2", "above_valence_band_eV": 1.2, "below_conduction_band_eV": 0.05}]}, "structure": {"cell": {"a": 9.892}, "sites": [["Nb", "12e", 0.3429, 0, 0], ["Sb", "8c", 0.1659, 0.1659, 0.1659], ["Te", "8c", 0.3368, 0.3368, 0.3368], ["Te", "12d", 0.25, 0.5, 0]], "relaxed_in": "r²SCAN", "starting_structure": "a calculated one from the Materials Project"}, "ground_state": {"method": "r²SCAN", "program": "our DFT code", "energy_above_hull_meV_per_atom": 6, "magnetic_order": "none"}, "notes_on_the_results": {"notes": ["Charges from +2 to −2 were calculated, in a supercell of 60 atoms whose images lie 9.9 Å apart. There, at one mean-value k-point, away from Γ, VASP relaxed 14 defect structures with PBEsol, and then, with r²SCAN, the best at each charge that the defect held. A relaxation stops, often at its first step in the second functional, once it is predicted to gain under 4 meV more in the first or 8 meV in the second, and that gain is counted. One that runs out of steps may have up to 50 meV left. The size correction (after Kumagai and Oba) uses a static permittivity of 24. Of two sites it is on the one that is lowest at a charge of 0, by 0.84 eV in PBEsol. Its other charges were started only there, and on another site its levels may differ.", "VASP then ran HSE06 on five of the defect's structures and on the perfect cell, with the atoms held. Those are the states that were stable in r²SCAN or might become so, and the hybrid hasn't tested any other charge. The valence-band top is the perfect cell's highest level, moved by r²SCAN's step from its k-point to the true top, and the gap of 1.2 eV is HSE06's by our DFT code. These values leave out spin–orbit coupling, which narrows the ground state's gap by 0.08 eV.", "A carrier is widely spread in the hybrid. In so small a cell its exchange with itself and the size correction then make its level too deep, so that isn't settled.", "A charge of +2 isn't counted, since its last carriers are probably the band's own, which only so small a cell holds near the defect.", "As the Fermi level rises through the gap, the defect's charge seems to go from +2 to +1, then 0, then −1, then −2. (+2/+1) isn't settled, and came out 0.24 eV above the valence-band top and 1.01 eV below the conduction-band bottom. (+1/0) lies 0.41 eV above the valence-band top and 0.84 eV below the conduction-band bottom. (0/−1) lies 0.77 eV above the valence-band top and 0.48 eV below the conduction-band bottom. (−1/−2) lies 1.20 eV above the valence-band top and 0.05 eV below the conduction-band bottom.", "Counting from the valence-band top, the study from r²SCAN's energies, in the same gap, has (+1/0) at 0.42 eV; (0/−1) at 0.85 eV; (−1/−2) at 1.20 eV.", "At a charge of 0, it has 2 Nb at 2.04 Å and 2 Te at 2.93 Å, where Te had 4 Nb at 2.92 Å and 4 Te at 3.50 Å (of which 2 Nb are now 3.91 Å away and 2 Te are now 4.19 Å away), and lies 1.0 Å off the site. At a charge of −1, with one unpaired electron and 61% of the atoms' spin on two Nb, it has 2 Nb at 2.04 Å and 2 Te at 2.93 Å, where Te had 4 Nb at 2.92 Å and 4 Te at 3.50 Å (of which 2 Nb are now 3.94 Å away and 2 Te are now 4.19 Å away), and lies 1.1 Å off the site. At a charge of +1, with one unpaired electron and 48% of the atoms' spin on two Nb, it has 2 Nb at 2.01 Å and 2 Te at 2.90 Å, where Te had 4 Nb at 2.92 Å and 4 Te at 3.50 Å (of which 2 Nb are now 3.99 Å away and 2 Te are now 4.26 Å away), and lies 1.1 Å off the site. At a charge of −2, it has 2 Nb at 2.04 Å and 2 Te at 2.91 to 2.94 Å, where Te had 4 Nb at 2.92 Å and 4 Te at 3.50 Å (of which 2 Nb are now 3.97 to 3.99 Å away and 2 Te are now 4.17 Å away), and lies 1.1 Å off the site. At a charge of +2, it has 2 Nb at 1.96 to 2.01 Å and 2 Te at 2.85 to 2.90 Å, where Te had 4 Nb at 2.92 Å and 4 Te at 3.50 Å (of which 2 Nb are now 4.06 Å away and 2 Te are now 4.28 Å away), and lies 1.2 Å off the site.", "At a charge of +2 a carrier has a wide orbital, which in so small a cell gains up to 0.09 eV too much by exchange with itself, so it may be bound that much less.", "That near the valence-band top, and at so high a charge, (+2/+1) may not lie in the gap at all, given the error of the correction for the cell's size. That near the conduction-band bottom, and at so high a charge, (−1/−2) may not lie in the gap at all, given the error of the correction for the cell's size.", "The remaining notes are on the crystal's structure and ground state.", "Without spin–orbit coupling, a narrow gap in r²SCAN of a compound of Sb, Te, Hg or Tl can be too wide as well as too narrow."]}, "run_times": {"this_property": ["Our DFT code, HSE06 single point with band energies (20 atoms, 32 k-points, bands at 4 k-points): 3.6 min on 16 vCPUs (AMD EPYC).", "Our DFT code, r²SCAN single point with band energies (20 atoms, 4×4×4 k-mesh, bands at 4 k-points): 28 s on 4 vCPUs (AMD EPYC).", "Our DFT code, r²SCAN DFPT Γ-point phonons, permittivity and Born charges with their ground state (20 atoms, 4×4×4 k-mesh, further k-points of its own for the field's response): 3.5 min on 16 vCPUs (AMD EPYC).", "pydefect, finite-size charge corrections, 19 runs: 2 to 4 s each on 4 vCPUs, summing to 50 s.", "Its runs, timed or not, include those on the perfect crystal, and the semilocal search for the defect's structures."]}}